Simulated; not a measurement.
{"formula": "Sr2ZnRhO6", "space_group": "R-3", "property": "magnetic ordering temperature, exchange couplings and magnons", "method": {"name": "r²SCAN linear response, with a classical Monte Carlo", "program": "The DFT code and UppASD 6.0.2"}, "notes": ["These values belong to the calculated collinear order, which may well not be the real one, and another order would have others.", "The spins are turned slightly, with all the electrons free to relax, and the energy is mapped on E = −Σ J e·e over pairs of unit vectors, so a positive J favours parallel spins.", "The model leaves out anisotropy, which can hold a collinear order against a small gain.", "The Curie–Weiss temperature is much rougher than an ordering temperature, and can have the wrong sign where couplings compete.", "A coupling's neighbours are the number of such pairs that an atom of its first site has, on average.", "With the same couplings, quantum spins S would have mean-field and Curie–Weiss temperatures (S + 1)/S times as large as these classical ones.", "The remaining notes are on the crystal's structure and ground state.", "r²SCAN can choose the wrong magnetic order, or give one to a crystal that really has none."], "caution": "The crystal's structure or ground state is in some doubt; see the notes after the results.", "structure": {"cell": {"a": 5.608, "c": 13.484}, "sites": [["Sr", "6c", 0, 0, 0.2499], ["Zn", "3a", 0, 0, 0], ["Rh", "3b", 0, 0, 0.5], ["O", "18f", 0.0125, 0.458, 0.2482]], "relaxed_in": "r²SCAN", "starting_structure": "a calculated one from the Alexandria database"}, "values": {"neel_temperature_K": null, "mean_field_temperature_K": null, "curie_weiss_temperature_K": -182, "model_keeps_the_order": false, "magnon_bandwidth_meV": null, "mean_spins_with_what_they_induce_μB": {"Rh": 2.91}, "chief_couplings": [{"pair": "Rh–Rh", "distance_Å": 5.54, "neighbours": 2, "spins": "parallel", "J_meV": -6.7}, {"pair": "Rh–Rh", "distance_Å": 5.54, "neighbours": 4, "spins": "opposed", "J_meV": -4.3}, {"pair": "Rh–Rh", "distance_Å": 5.61, "neighbours": 2, "spins": "parallel", "J_meV": -4.37}, {"pair": "Rh–Rh", "distance_Å": 5.61, "neighbours": 4, "spins": "opposed", "J_meV": -2.6}, {"pair": "Rh–Rh", "distance_Å": 7.88, "neighbours": 6, "spins": "parallel", "J_meV": 0.48}]}, "ground_state": {"method": "r²SCAN", "program": "dft", "energy_above_hull_meV_per_atom": 0, "magnetic_order": "antiferromagnetic"}, "notes_on_the_results": {"notes": ["In this calculation it is an insulator, with a gap of 0.49 eV. That is judged on a k-mesh, between whose points so narrow a gap may close. The moment on O (0.21 μB) counts as induced, and not as a spin. Induced moments are by Hirshfeld's partitioning.", "All of one atom's couplings add up to: Rh +8.41 meV. In such a sum each counts as positive where it favours this order. The model fades them out between 7 and 14 Å, and each sum is of the faded ones, though the chief couplings are given whole. Pairs that the crystal's symmetry relates have different couplings in this order, which no Heisenberg model on a rigid lattice would give. The couplings are therefore averaged, and then add up to: Rh +19.4 meV. In the model, parallel spins lie 33 meV per spin above this order, with the structure held.", "Cooling periodic samples in UppASD finds nothing that counts as another order, but minimising the model's energy in our own scripts finds a coplanar state, such as a spiral, 0.03 meV per spin below this order. That gain is 0.3% of that state's energy. In that state the Rh–Rh pairs at 5.54 Å that are parallel in this order have a mean cosine of −0.96, and the Rh–Rh pairs at 5.54 Å that are opposed in this order have a mean cosine of −0.10. That is for the averaged couplings. With those that were calculated, a small turn lowers this order's energy markedly, so a canted state or another order may lie lower.", "In a classical Monte Carlo (UppASD) a sample that wasn't shaped for the lower state orders at 33 K, against 75 K in mean field. Since that state isn't the collinear order that was calculated, neither of its temperatures is given as a value. Couplings from small turns may not hold so far from the calculated order, so they suggest only that turning some spins would lower it. In one direction the order has next to no stiffness, so the Monte Carlo's figure depends much on the shape of the sample that was simulated, and isn't given as a value.", "The response is on a k-mesh of 108 points, with a smearing of 0.05 eV.", "The remaining notes are on the crystal's structure and ground state.", "Without a U, the gap in r²SCAN of a compound with moments on an open d shell can be several times too narrow.", "The ground state leaves out spin–orbit coupling, which is strong on Rh, and can change or remove the moments, and with them the order and any gap."]}, "run_times": {"this_property": ["r²SCAN single point (20 atoms, 64 k-points, spin-polarised, light settings): 6 s on 16 vCPUs (AMD EPYC).", "r²SCAN single point with exchange couplings (20 atoms, 108 k-points, spin-polarised): 2.8 min on 16 vCPUs (Intel Xeon).", "UppASD, classical Heisenberg Monte Carlo temperature scan with the model's ground state and spin waves (2 spins and 86 couplings per cell, supercells of some thousands of spins): 96 s on 2 vCPUs (AMD EPYC).", "Together these used 49 vCPU-minutes."]}}